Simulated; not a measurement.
{"formula": "CsPuCl5", "space_group": "C2/c", "property": "magnetic ground state among collinear orders", "method": {"name": "r²SCAN+rVV10", "program": "dft", "known_error": "On compounds of Ce, Yb and the actinides in our tests, it told rightly whether a magnet has a net moment or is an antiferromagnet in 29 of 41, and gave moments to 30 of 43 that have no magnetic order."}, "notes": ["The moments are spins alone, and a site's is that within a sphere whose radius is about 0.4 of its atom's shortest bond.", "The values with spin–orbit coupling rest on a further run, with no atom moved and the spins started along c. All the others leave it out. A small change in an actinide's spin doesn't show that the coupling matters little.", "A partly filled 5f shell has several states in r²SCAN, and a calculation can end in one that is up to 0.1 eV per atom above the lowest, with another gap and another ranking of the magnetic orders.", "The moments on plutonium are the spins alone, without the orbital moment, which opposes the spin and is usually as large or larger. The real moments on plutonium, and their order, may be quite different, or they may vanish.", "r²SCAN puts the filled 5f levels of plutonium too high and the empty ones too low, so the real gap may be much wider than r²SCAN's, as it was by 1.5 to 2 eV in our tests of three dioxides."], "caution": "Some of these results are doubtful; see the notes after them.", "values": {"magnetic_order": "ferromagnetic", "kind_of_order_is_decided_in_this_method": false, "net_moment_μB_per_formula_unit": 4.0, "magnetisation_T": 0.21, "site_moments_μB": {"Pu": 3.82}, "with_spin_orbit": {"sizes_of_spin_moments_μB": {"Pu": 3.63}, "net_spin_moment_μB_per_formula_unit": 3.85}, "without_it_on_the_same_k_points": {"sizes_of_spin_moments_μB": {"Pu": 3.82}, "net_spin_moment_μB_per_formula_unit": 4.0}, "list_of_orders": [{"order": "parallel spins", "energy_meV_per_magnetic_atom": 0}, {"order": "spins opposed in none of the Pu–Pu pairs at 5.49 Å and all at 7.11 Å", "energy_meV_per_magnetic_atom": 0.2}, {"order": "spins opposed in none of the Pu–Pu pairs at 5.49 Å and half at 7.11 Å", "energy_meV_per_magnetic_atom": 0.5}, {"order": "spins opposed in half of the Pu–Pu pairs at 5.49 Å and none at 7.11 Å", "energy_meV_per_magnetic_atom": 1.3}, {"order": "spins opposed in all of the Pu–Pu pairs at 5.49 Å and all at 7.11 Å", "energy_meV_per_magnetic_atom": 3.1}]}, "structure": {"cell": {"a": 12.108, "b": 7.443, "c": 10.986, "beta": 116.4}, "sites": [["Cs", "4e", 0, 0.4987, 0.25], ["Pu", "4a", 0, 0, 0], ["Cl", "4e", 0, 0.005, 0.25], ["Cl", "8f", 0.1442, 0.2701, 0.0645], ["Cl", "8f", 0.1711, 0.2321, 0.5935]], "relaxed_in": "r²SCAN+rVV10", "starting_structure": "a calculated one from the Alexandria database"}, "ground_state": {"method": "r²SCAN+rVV10", "program": "dft", "energy_above_hull_meV_per_atom": 59}, "notes_on_the_results": {"notes": ["By their coarse meshes of k-points, the list's energies can be several meV off.", "The crystal's relaxation moved far from the starting structure.", "The magnetic order is undecided, since the lowest states are too close to rank with confidence. One of them has opposed spins and no net moment, and the values are for another. The pairs that Cl bridges at over 140° are Pu–Cl–Pu at 5.49 Å (178°).", "This is the lowest state found from 12 collinear starts. The list's distances and energies, per Pu, are from rougher runs with fewer k-points, on the structure relaxed from parallel spins. With the full k-points, and relaxed only where that promised a gain, the best other state lies 0.5 meV per Pu higher. The gap depends on the order: in r²SCAN+rVV10 and on the same k-points, another state, with opposed spins and no net moment, has a gap that is 0.06 eV wider. In the rougher runs, an opposed order at +3.6 meV per Pu has a gap in r²SCAN+rVV10 that is 0.20 eV wider than parallel spins'. The list leaves out further states, from +1.9 up."]}}